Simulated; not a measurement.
{"series": "on amorphous SiO₂ with 4.1 OH per nm²: first GaL₃ binds at O–H and loses L as HL; and in this step the grafted group loses L as HL to another O–H", "what_changes": "the ligand L", "about": "These values are gathered from the members' own records, and the series may have further members that aren't given here. A pair of members is compared in the methods that have both. The methods disagree on it if two put it in opposite orders, each by more than any stated margin, and it's otherwise too close to tell if one is within that margin. Signs are counted likewise. A percentage is null where the mean size is within the margin. Agreement between methods doesn't show that they're right.", "quantities": [{"quantity": "the barrier from the lowest earlier minimum on the surface to the saddle, in eV", "methods_and_checks": ["Plane-wave PAW DFT on slabs in VASP 6.6.1, with no zero-point terms. A learned potential proposed the structures, r²SCAN+rVV10 converged them, and any other method is a single point on those. This sort of step missed our check against measurements. Against 4 measured apparent activation energies, of silanes with silica's OH and of water with Al–CH₃, with zero-point terms added, r²SCAN+rVV10 was off by 0.27 eV on average (31% of their mean size), and too low in 2. On the same structures the error was 0.26 eV (30%) in HSE06-D3(BJ), 0.28 eV (33%) in rev-vdW-DF2, 0.48 eV (56%) in RPBE. Of 5 differences over 0.3 eV between those cases, r²SCAN+rVV10 had the right sign in 3, and was off by 0.45 eV (55%) on average. One reference was measured in supercritical CO₂, and one is our slope through two measured rates. No barrier of a metal precursor, or on a nitride, was checked. As a rough test of energies, one molecule's ligand exchanges in r²SCAN+rVV10 released this share of a whole cycle's measured heat, which includes the film's condensation: 72% for Al₂O₃. These checks, and any counts of repeated searches, are from calculations in our DFT code, another code. On our DFT code's structures for 81 cases, VASP's barriers and energies differed from that code's by a mean 0.016 eV in r²SCAN+rVV10 (1.4% of their mean size), by 0.009 eV or less in HSE06-D3(BJ) and RPBE (under 1%), and by 0.031 eV in rev-vdW-DF2 (3%). In the 38 quickest of 64 cases that were repeated whole, r²SCAN+rVV10's values differed by a median 0.013 eV (1%). But three of those searches ended with another path or site, and had values up to fourfold, or 1.5 eV, apart. RPBE has no dispersion term, so can put a state that dispersion binds, as it does a large adsorbed molecule, far too high. The methods' agreement is therefore also counted without it. A value “on a cluster” is a hybrid's on the slab, corrected to the named method on a cluster that is cut from it, and so isn't independent of that hybrid's."], "members": [{"member": "Cl", "note": "Its own record lists a doubt. Its first exchange was kept to paired silanols, and so may be at another site than that exchange's own record has. It lies at whichever site of one amorphous patch its own search chose, so a difference from another member can be that of their sites.", "r²SCAN+rVV10": 1.44, "HSE06-D3(BJ)": 1.46, "rev-vdW-DF2": 1.35, "RPBE": 1.32, "ωB97M-V on a cluster": 1.45}, {"member": "NMe₂", "note": "Its own record lists a doubt. It counts from a metastable form of the surface, which other members may not. Its first exchange was kept to paired silanols, and so may be at another site than that exchange's own record has. Its largest rise ends at a product far above its lowest. It lies at whichever site of one amorphous patch its own search chose, so a difference from another member can be that of their sites.", "r²SCAN+rVV10": 0.01, "HSE06-D3(BJ)": 0.02, "rev-vdW-DF2": 0.0, "RPBE": 0.04, "ωB97M-V on a cluster": 0.05}], "agreement": {"margin": 0.03, "all methods but RPBE and ωB97M-V on a cluster": {"on_each_member's_sign": {"agree": 1, "disagree": 0, "too_close_to_tell": 1}, "on_each_pair's_order": {"agree": 1, "disagree": 0}}, "all methods": {"on_each_member's_sign": {"agree": 1, "disagree": 0, "too_close_to_tell": 1}, "on_each_pair's_order": {"agree": 1, "disagree": 0}}, "HSE06-D3(BJ) against r²SCAN+rVV10": {"on_each_member's_sign": {"agree": 1, "disagree": 0, "too_close_to_tell": 1}, "on_each_pair's_order": {"agree": 1, "disagree": 0}, "mean_difference": 0.015, "mean_absolute_difference_as_percent_of_the_mean_size": 2.1, "mean_absolute_difference_in_changes_between_members_as_percent_of_their_mean_size": 0.7}, "rev-vdW-DF2 against r²SCAN+rVV10": {"on_each_member's_sign": {"agree": 1, "disagree": 0, "too_close_to_tell": 1}, "on_each_pair's_order": {"agree": 1, "disagree": 0}, "mean_difference": -0.05, "mean_absolute_difference_as_percent_of_the_mean_size": 6.9, "mean_absolute_difference_in_changes_between_members_as_percent_of_their_mean_size": 5.6}, "RPBE against r²SCAN+rVV10": {"on_each_member's_sign": {"agree": 1, "disagree": 0, "too_close_to_tell": 1}, "on_each_pair's_order": {"agree": 1, "disagree": 0}, "mean_difference": -0.045, "mean_absolute_difference_as_percent_of_the_mean_size": 10.3, "mean_absolute_difference_in_changes_between_members_as_percent_of_their_mean_size": 10.5}, "ωB97M-V on a cluster against r²SCAN+rVV10": {"on_each_member's_sign": {"agree": 1, "disagree": 0, "too_close_to_tell": 1}, "on_each_pair's_order": {"agree": 1, "disagree": 0}, "mean_difference": 0.025, "mean_absolute_difference_as_percent_of_the_mean_size": 3.4, "mean_absolute_difference_in_changes_between_members_as_percent_of_their_mean_size": 2.1}}}, {"quantity": "the largest rise on the whole way from the reactants to the products, any desorption included, in eV", "methods_and_checks": ["Plane-wave PAW DFT on slabs in VASP 6.6.1, with no zero-point terms. A learned potential proposed the structures, r²SCAN+rVV10 converged them, and any other method is a single point on those. This sort of step missed our check against measurements. Against 4 measured apparent activation energies, of silanes with silica's OH and of water with Al–CH₃, with zero-point terms added, r²SCAN+rVV10 was off by 0.27 eV on average (31% of their mean size), and too low in 2. On the same structures the error was 0.26 eV (30%) in HSE06-D3(BJ), 0.28 eV (33%) in rev-vdW-DF2, 0.48 eV (56%) in RPBE. Of 5 differences over 0.3 eV between those cases, r²SCAN+rVV10 had the right sign in 3, and was off by 0.45 eV (55%) on average. One reference was measured in supercritical CO₂, and one is our slope through two measured rates. No barrier of a metal precursor, or on a nitride, was checked. As a rough test of energies, one molecule's ligand exchanges in r²SCAN+rVV10 released this share of a whole cycle's measured heat, which includes the film's condensation: 72% for Al₂O₃. These checks, and any counts of repeated searches, are from calculations in our DFT code, another code. On our DFT code's structures for 81 cases, VASP's barriers and energies differed from that code's by a mean 0.016 eV in r²SCAN+rVV10 (1.4% of their mean size), by 0.009 eV or less in HSE06-D3(BJ) and RPBE (under 1%), and by 0.031 eV in rev-vdW-DF2 (3%). In the 38 quickest of 64 cases that were repeated whole, r²SCAN+rVV10's values differed by a median 0.013 eV (1%). But three of those searches ended with another path or site, and had values up to fourfold, or 1.5 eV, apart. RPBE has no dispersion term, so can put a state that dispersion binds, as it does a large adsorbed molecule, far too high. The methods' agreement is therefore also counted without it. A value “on a cluster” is a hybrid's on the slab, corrected to the named method on a cluster that is cut from it, and so isn't independent of that hybrid's."], "members": [{"member": "Cl", "note": "Its own record lists a doubt. Its first exchange was kept to paired silanols, and so may be at another site than that exchange's own record has. It lies at whichever site of one amorphous patch its own search chose, so a difference from another member can be that of their sites.", "r²SCAN+rVV10": 1.92, "HSE06-D3(BJ)": 1.85, "rev-vdW-DF2": 1.73, "RPBE": 1.32, "ωB97M-V on a cluster": 1.81}, {"member": "NMe₂", "note": "Its own record lists a doubt. It counts from a metastable form of the surface, which other members may not. Its first exchange was kept to paired silanols, and so may be at another site than that exchange's own record has. Its largest rise ends at a product far above its lowest. It lies at whichever site of one amorphous patch its own search chose, so a difference from another member can be that of their sites.", "r²SCAN+rVV10": 2.44, "HSE06-D3(BJ)": 2.41, "rev-vdW-DF2": 2.24, "RPBE": 1.56, "ωB97M-V on a cluster": 2.38}], "agreement": {"margin": 0.03, "all methods but RPBE and ωB97M-V on a cluster": {"on_each_member's_sign": {"agree": 2, "disagree": 0}, "on_each_pair's_order": {"agree": 1, "disagree": 0}}, "all methods": {"on_each_member's_sign": {"agree": 2, "disagree": 0}, "on_each_pair's_order": {"agree": 1, "disagree": 0}}, "HSE06-D3(BJ) against r²SCAN+rVV10": {"on_each_member's_sign": {"agree": 2, "disagree": 0}, "on_each_pair's_order": {"agree": 1, "disagree": 0}, "mean_difference": -0.05, "mean_absolute_difference_as_percent_of_the_mean_size": 2.3, "mean_absolute_difference_in_changes_between_members_as_percent_of_their_mean_size": 7.7}, "rev-vdW-DF2 against r²SCAN+rVV10": {"on_each_member's_sign": {"agree": 2, "disagree": 0}, "on_each_pair's_order": {"agree": 1, "disagree": 0}, "mean_difference": -0.195, "mean_absolute_difference_as_percent_of_the_mean_size": 8.9, "mean_absolute_difference_in_changes_between_members_as_percent_of_their_mean_size": 1.9}, "RPBE against r²SCAN+rVV10": {"on_each_member's_sign": {"agree": 2, "disagree": 0}, "on_each_pair's_order": {"agree": 1, "disagree": 0}, "mean_difference": -0.74, "mean_absolute_difference_as_percent_of_the_mean_size": 33.9, "mean_absolute_difference_in_changes_between_members_as_percent_of_their_mean_size": 53.8}, "ωB97M-V on a cluster against r²SCAN+rVV10": {"on_each_member's_sign": {"agree": 2, "disagree": 0}, "on_each_pair's_order": {"agree": 1, "disagree": 0}, "mean_difference": -0.085, "mean_absolute_difference_as_percent_of_the_mean_size": 3.9, "mean_absolute_difference_in_changes_between_members_as_percent_of_their_mean_size": 9.6}}}, {"quantity": "the reaction energy, in eV", "methods_and_checks": ["Plane-wave PAW DFT on slabs in VASP 6.6.1, with no zero-point terms. A learned potential proposed the structures, r²SCAN+rVV10 converged them, and any other method is a single point on those. This sort of step missed our check against measurements. Against 4 measured apparent activation energies, of silanes with silica's OH and of water with Al–CH₃, with zero-point terms added, r²SCAN+rVV10 was off by 0.27 eV on average (31% of their mean size), and too low in 2. On the same structures the error was 0.26 eV (30%) in HSE06-D3(BJ), 0.28 eV (33%) in rev-vdW-DF2, 0.48 eV (56%) in RPBE. Of 5 differences over 0.3 eV between those cases, r²SCAN+rVV10 had the right sign in 3, and was off by 0.45 eV (55%) on average. One reference was measured in supercritical CO₂, and one is our slope through two measured rates. No barrier of a metal precursor, or on a nitride, was checked. As a rough test of energies, one molecule's ligand exchanges in r²SCAN+rVV10 released this share of a whole cycle's measured heat, which includes the film's condensation: 72% for Al₂O₃. These checks, and any counts of repeated searches, are from calculations in our DFT code, another code. On our DFT code's structures for 81 cases, VASP's barriers and energies differed from that code's by a mean 0.016 eV in r²SCAN+rVV10 (1.4% of their mean size), by 0.009 eV or less in HSE06-D3(BJ) and RPBE (under 1%), and by 0.031 eV in rev-vdW-DF2 (3%). In the 38 quickest of 64 cases that were repeated whole, r²SCAN+rVV10's values differed by a median 0.013 eV (1%). But three of those searches ended with another path or site, and had values up to fourfold, or 1.5 eV, apart. RPBE has no dispersion term, so can put a state that dispersion binds, as it does a large adsorbed molecule, far too high. The methods' agreement is therefore also counted without it. A value “on a cluster” is a hybrid's on the slab, corrected to the named method on a cluster that is cut from it, and so isn't independent of that hybrid's."], "members": [{"member": "Cl", "note": "Its own record lists a doubt. In RPBE another of its products lies lower. Its first exchange was kept to paired silanols, and so may be at another site than that exchange's own record has. It lies at whichever site of one amorphous patch its own search chose, so a difference from another member can be that of their sites.", "r²SCAN+rVV10": 1.8, "HSE06-D3(BJ)": 1.86, "rev-vdW-DF2": 1.7, "RPBE": 1.57}, {"member": "NMe₂", "note": "Its own record lists a doubt. It counts from a metastable form of the surface, which other members may not. Its first exchange was kept to paired silanols, and so may be at another site than that exchange's own record has. Its largest rise ends at a product far above its lowest. It lies at whichever site of one amorphous patch its own search chose, so a difference from another member can be that of their sites.", "r²SCAN+rVV10": 0.56, "HSE06-D3(BJ)": 0.42, "rev-vdW-DF2": 0.46, "RPBE": -0.11}], "agreement": {"margin": 0.03, "all methods but RPBE": {"on_each_member's_sign": {"agree": 2, "disagree": 0}, "on_each_pair's_order": {"agree": 1, "disagree": 0}}, "all methods": {"on_each_member's_sign": {"agree": 1, "disagree": 1}, "on_each_pair's_order": {"agree": 1, "disagree": 0}}, "HSE06-D3(BJ) against r²SCAN+rVV10": {"on_each_member's_sign": {"agree": 2, "disagree": 0}, "on_each_pair's_order": {"agree": 1, "disagree": 0}, "mean_difference": -0.04, "mean_absolute_difference_as_percent_of_the_mean_size": 8.5, "mean_absolute_difference_in_changes_between_members_as_percent_of_their_mean_size": 16.1}, "rev-vdW-DF2 against r²SCAN+rVV10": {"on_each_member's_sign": {"agree": 2, "disagree": 0}, "on_each_pair's_order": {"agree": 1, "disagree": 0}, "mean_difference": -0.1, "mean_absolute_difference_as_percent_of_the_mean_size": 8.5, "mean_absolute_difference_in_changes_between_members_as_percent_of_their_mean_size": 0.0}, "RPBE against r²SCAN+rVV10": {"on_each_member's_sign": {"agree": 1, "disagree": 1}, "on_each_pair's_order": {"agree": 1, "disagree": 0}, "mean_difference": -0.45, "mean_absolute_difference_as_percent_of_the_mean_size": 38.1, "mean_absolute_difference_in_changes_between_members_as_percent_of_their_mean_size": 35.5}}}]}